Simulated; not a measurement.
{"formula": "SrF2", "space_group": "Fm-3m", "property": "sound speeds, the Debye temperature, and rough estimates of the thermal conductivity", "method": {"name": "Christoffel's equation for sound, starting from the crystal as relaxed in revPBE", "program": "dft", "run_in": "revPBE", "by_quantity": ["Debye temperature, longitudinal speed of sound, transverse speed of sound: revPBE, from the elastic constants"], "in_general": "The elastic constants, from strained cells in the ground state's own method, give the speeds and the Debye temperature. Cahill's model gives the conductivity of a glass, and Slack's formula a rough one for the crystal, with no scattering calculated and the anharmonicity guessed from Poisson's ratio. In our test on 51 measured crystals, with r²SCAN's elastic constants, Slack's was typically off by a factor of 2.6, either way. The ground state's own program gives the stresses. Our own scripts fit the elastic constants to them, and apply the published formulas."}, "structure": {"cell": {"a": 5.938}, "sites": [["Sr", "4a", 0, 0, 0], ["F", "8c", 0.25, 0.25, 0.25]], "relaxed_in": "revPBE", "starting_structure": "a measured one from the Crystallography Open Database"}, "values": {"longitudinal_sound_speed_of_a_polycrystal_in_km/s": 4.89, "shear_sound_speed_of_a_polycrystal_in_km/s": 2.7, "Debye_mean_of_the_sound_speeds_in_km/s": 2.99, "highest_sound_speed_in_any_direction_in_km/s": 5.17, "lowest_sound_speed_in_any_direction_in_km/s": 2.47, "acoustic_impedance_of_a_polycrystal_in_MRayl": 19.5, "Debye_temperature_from_the_elastic_constants_in_K": 344, "least_lattice_thermal_conductivity_at_300_K_by_Cahill's_model_in_W/(m_K)": 0.78, "lattice_thermal_conductivity_at_300_K_by_Slack's_formula_in_W/(m_K)": 8.0}, "notes_on_the_results": {"notes": ["Sound, from the elastic constants by the DFT code's revPBE: in a polycrystal 4.89 km/s lengthwise and 2.70 in shear, from a bulk modulus of 56.6 GPa, a shear modulus of 29.0 GPa and a density of 3.99 g/cm³. Its acoustic impedance is 19.5 MRayl.", "The three waves' speeds in km/s are 5.17, 2.47 and 2.47 along a. Over all directions they range from 2.47 to 5.17.", "Debye temperature: 344 K, from a mean speed of 2.99 km/s, which is over the single crystal's directions and weights the slowest waves most.", "Cahill's model gives 0.78 W/(m K) at 300 K for the conductivity that its lattice would have as a glass, which is roughly the least that it could have.", "Slack's formula gives 8 W/(m K) at 300 K, for 3 atoms in the primitive cell and a Grüneisen parameter of 1.66, which is only guessed from Poisson's ratio, 0.28. No scattering of phonons was calculated."]}, "run_times": {"this_calculation": ["revPBE relaxation in a fixed cell for the elastic constants, 2 runs (3 atoms, 7×7×7 k-mesh, 3 steps): 3 to 4 s each on 4 vCPUs (Intel Xeon)."]}}